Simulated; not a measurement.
{"formula": "Cu3TaTe4", "space_group": "P-43m", "property": "point defect", "of": {"defect": "W on Ta's site"}, "method": {"name": "DD-RSH-CAM supercell at one k-point, with the atoms held where r²SCAN+rVV10 left them after a search in PBEsol, and corrected for its size", "program": "VASP 6.6.1, with our DFT code for the band gap and the permittivities, and pydefect 0.10.1 for the correction", "known_error": "Seventeen donors' levels were 0.19 eV from measured ones on average, but the six deeper than 0.1 eV were 0.4 off and the worst 1.7."}, "notes": ["Charges from +1 to −3 were calculated, in a supercell of 48 atoms whose images lie 10.2 Å apart. There, at one mean-value k-point, away from Γ, VASP relaxed 18 defect structures with PBEsol, and then, with r²SCAN+rVV10, the best at each charge that the defect held. A relaxation stops, often at its first step in the second functional, once it is predicted to gain under 4 meV more in the first or 8 meV in the second, and that gain is counted. One that runs out of steps may have up to 50 meV left. The size correction (after Kumagai and Oba) uses a static permittivity of 9.2.", "Where W has a partly filled d or f shell, its levels are less sure, since its structures and spins come from semilocal functionals, and a hybrid too can misplace such a shell.", "Each charge's spin was chosen at a k-point that splits degenerate levels, and in PBEsol unless another came close there, so a higher one may be the true one. Only the nearest neighbours are listed, so longer bonds may be left out.", "The remaining notes are on the crystal's structure and ground state.", "r²SCAN+rVV10 puts Cu's and Ag's filled d levels too high, so such a compound's gap is typically 0.6 to 1.1 eV too narrow, and can close."], "caution": "Some of these results are doubtful; see the notes after them.", "structure": {"cell": {"a": 5.903}, "sites": [["Cu", "3c", 0, 0.5, 0.5], ["Ta", "1b", 0.5, 0.5, 0.5], ["Te", "4e", 0.2409, 0.2409, 0.2409]], "relaxed_in": "r²SCAN+rVV10", "starting_structure": "a calculated one from the Materials Project"}, "values": {"host_band_gap_eV": 1.86, "stable_charges": [1, 0, -1], "transition_levels": [{"charges": "+1/0", "above_valence_band_eV": 1.0, "below_conduction_band_eV": 0.86}, {"charges": "0/-1", "above_valence_band_eV": 1.49, "below_conduction_band_eV": 0.36}]}, "ground_state": {"method": "r²SCAN+rVV10", "program": "our DFT code", "energy_above_hull_meV_per_atom": 0, "magnetic_order": "none"}, "notes_on_the_results": {"notes": ["VASP then ran DD-RSH-CAM on four of the defect's structures and on the perfect cell, with the atoms held. Those are the states that were stable in r²SCAN or might become so, with any other spin that lay lowest in PBEsol but that neither of the two could hold, and the hybrid hasn't tested any other charge. The valence-band top is the perfect cell's highest level, moved by r²SCAN's step from its k-point to the true top, and the gap of 1.9 eV is DD-RSH-CAM's by our DFT code. These values leave out spin–orbit coupling, which narrows the ground state's gap by 0.09 eV. DD-RSH-CAM's share of exact exchange falls from 100% at short range to 11% at long range, which is the inverse of the crystal's electronic permittivity, and is half way between at 0.4 Å. Where a band edge is made of d levels whose shell isn't full, DD-RSH-CAM's gap can be far too wide: by 1 to 3 eV in the monoxides from MnO to NiO (Liu et al., 2020, J. Phys.: Condens. Matter 32, 015502). In our tests it is 0.7 eV too wide in TiO₂, whose shell is empty, and in LiCoO₂, whose cobalt has no moment, it is 6.5 eV where HSE06 gives 4.2. In our tests DD-RSH-CAM gives Cu₂O its measured gap, but makes those of CuCl, CuBr and CuI 0.5 to 0.8 eV too wide.", "As the Fermi level rises through the gap, the defect's charge goes from +1 to 0, then −1. (+1/0) lies 1.00 eV above the valence-band top and 0.86 eV below the conduction-band bottom. (0/−1) lies 1.49 eV above the valence-band top and 0.36 eV below the conduction-band bottom.", "Counting from the valence-band top, the study from r²SCAN+rVV10's energies, in HSE06's gap of 1.7 eV, has (+1/0) at 1.10 eV; (0/−1) unsettled at 1.56 eV. That puts (+1/0) 0.62 eV below HSE06's conduction-band bottom. That study's energy at a charge of 0 isn't plain r²SCAN's, whose self-interaction tends to spread a carrier. The trapped electron's energy is taken from its orbital, as calculated in the same structure without that carrier. Not all of that study's levels are settled.", "At a charge of +1, it has 4 Te at 2.60 Å and 6 Cu at 2.94 Å, where Ta had 4 Te at 2.65 Å and 6 Cu at 2.95 Å. At a charge of 0, with one unpaired electron and 83% of the atoms' spin on one W, it has 4 Te at 2.61 Å and 6 Cu at 2.95 Å, where Ta had 4 Te at 2.65 Å and 6 Cu at 2.95 Å. At a charge of −1, with two unpaired electrons and 82% of the atoms' spin on one W, it has 4 Te at 2.64 Å and 6 Cu at 2.94 to 2.97 Å, where Ta had 4 Te at 2.65 Å and 6 Cu at 2.95 Å.", "With self-interaction taken out, the study in r²SCAN traps an electron 0.62 eV from the conduction-band bottom, at a charge of 0. Methods can differ by half an eV or more on such a carrier, even on one structure."]}, "run_times": {"this_property": ["Our DFT code, r²SCAN DFPT permittivity and Born charges with their ground state (8 atoms, 5×5×5 k-mesh, further k-points of its own for the field's response): 28 s on 4 vCPUs (AMD EPYC).", "Our DFT code, RPA@r²SCAN dielectric matrix at one q-point with its ground state (8 atoms, 4 k-points, 858 empty bands, 150 eV screening cutoff): 11 s on 16 vCPUs (AMD EPYC).", "Our DFT code, DD-RSH-CAM single point (8 atoms, 5×5×5 k-mesh): 49 s on 16 vCPUs (AMD EPYC).", "Our DFT code, DD-RSH-CAM's screened stand-in single point with band energies (8 atoms, 5×5×5 k-mesh, bands at 6 k-points): 3.0 min on 16 vCPUs (AMD EPYC).", "Our DFT code, r²SCAN single point, 2 runs (8 atoms): 6 s (54 k-points) and 14 s (256 k-points) on 4 vCPUs.", "Our DFT code, r²SCAN single point with band energies, 3 runs (8 atoms): from 7 s (5×5×5 k-mesh, bands at 4 k-points) to 19 s (54 k-points, bands at 29 k-points) on 4 vCPUs, summing to 38 s.", "Our DFT code, HSE06 single point with band energies (8 atoms, 5×5×5 k-mesh, bands at 6 k-points): 1.9 min on 16 vCPUs (Intel Xeon).", "Our DFT code, r²SCAN DFPT Γ-point phonons, permittivity and Born charges with their ground state (8 atoms, 5×5×5 k-mesh, further k-points of its own for the field's response): 22 s on 16 vCPUs (AMD EPYC).", "pydefect, finite-size charge corrections, 27 runs: 2 to 3 s each on 4 vCPUs, summing to 64 s.", "Its runs, timed or not, include those on the perfect crystal, and the semilocal search for the defect's structures."]}}